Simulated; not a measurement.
{"formula": "Na4Sn3S8", "space_group": "C2/c", "property": "band gap under pressure", "method": {"name": "r²SCAN, from cells of slightly less and more volume with the shape and atoms relaxed, at 0 K", "program": "dft", "known_error": "In our tests of r²SCAN on nine mostly stiff crystals without moments, the gap's dE/d ln V was on average 1.0 eV from the measured one and its dE/dP 7 meV per GPa, though a soft crystal's error per GPa can be many times that."}, "notes": ["The slopes leave out spin–orbit coupling, which can change them.", "The remaining notes are on the crystal's structure and ground state.", "The gap in r²SCAN is typically 20 to 30% too narrow, by our tests."], "structure": {"cell": {"a": 11.438, "b": 7.233, "c": 17.814, "beta": 95.24}, "sites": [["Na", "8f", 0.1436, 0.1217, 0.1624], ["Na", "8f", 0.22, 0.1511, 0.3714], ["Sn", "4e", 0, 0.5885, 0.25], ["Sn", "8f", 0.1018, 0.332, 0.9679], ["S", "8f", 0.0261, 0.1737, 0.8503], ["S", "8f", 0.0165, 0.3488, 0.4266], ["S", "8f", 0.1805, 0.4292, 0.2524], ["S", "8f", 0.2044, 0.0267, 0.0164]], "relaxed_in": "r²SCAN", "starting_structure": "a calculated one from the Materials Project"}, "values": {"gap_slope_with_pressure_meV_per_GPa": 112, "gap_slope_with_log_volume_eV": -3.32, "least_direct_gap_slope_with_log_volume_eV": -2.31, "hydrostatic_bulk_modulus_GPa": 29.8}, "ground_state": {"method": "r²SCAN", "program": "dft", "energy_above_hull_meV_per_atom": 28, "band_gap_eV": 2.15, "band_gap_with_spin_orbit_eV": 2.16, "magnetic_order": "none"}, "notes_on_the_results": {"notes": ["With 2% less and more volume (steps of 0.02 in ln V), and the shape and atoms relaxed, the pressure changes by +0.62 and −0.57 GPa, which is a bulk modulus of 29.8 GPa. Each 1% of volume changes a by 0.27%, b by 0.38% and c by 0.38%, and the angles too.", "The r²SCAN gap changes by +67 meV when squeezed and by −66 meV when stretched, so dE/d ln V is −3.32 eV and dE/dP is 111.6 meV per GPa.", "The least direct gap changes by +46 meV when squeezed and by −47 meV when stretched, so its dE/d ln V is −2.31 eV and its dE/dP is 77.8 meV per GPa."]}, "run_times": {"this_property": ["r²SCAN relaxation in a fixed cell, 9 runs (30 atoms, 64 k-points): from 30 s (4 steps) to 57 s (6 steps) on 16 vCPUs, summing to 6.3 min.", "r²SCAN single point with band energies, 3 runs (30 atoms, bands at 34 k-points): from 16 s (16 k-points) to 16 s (15 k-points) on 16 vCPUs (AMD EPYC), summing to 48 s.", "Together these used 1.9 vCPU-hours."]}}